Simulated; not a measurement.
{"formula": "YPt2Zn", "space_group": "Pnma", "property": "plasma frequency and Fermi velocity", "method": {"name": "r²SCAN", "program": "The DFT code and BoltzTraP2 26.3.1", "known_error": "In our tests on 28 metals, its plasma frequencies missed the measured ones by 13% in the median and were mostly too high, most of all in the magnets Fe and FeSn, at 1.7 and 2.6 times the measured."}, "notes": ["BoltzTraP2 interpolated the bands from 325 irreducible k-points. The sums over the Fermi surface are at 300 K, without spin–orbit coupling. The plasma frequency is Drude's, unscreened. All electrons are taken to have one mean free path λ, which isn't calculated. Correlations that make electrons heavier are left out."], "values": {"plasma_frequency_eV": 3.75, "rms_fermi_velocity_1e5_m_per_s": 4.52, "resistivity_times_mean_free_path_1e-16_ohm_m2": 18.0, "lowest_plasma_frequency_eV": 3.05, "highest_plasma_frequency_eV": 4.83, "resistivity_times_mean_free_path_along_best_axis_1e-16_ohm_m2": 11.7, "resistivity_times_mean_free_path_along_worst_axis_1e-16_ohm_m2": 24.8}, "structure": {"cell": {"a": 7.203, "b": 7.107, "c": 5.616}, "sites": [["Y", "4c", 0.0273, 0.25, 0.1427], ["Pt", "8d", 0.1874, 0.0486, 0.5841], ["Zn", "4c", 0.388, 0.25, 0.8535]], "relaxed_in": "r²SCAN", "starting_structure": "a calculated one from the Alexandria database"}, "ground_state": {"method": "r²SCAN", "program": "dft", "energy_above_hull_meV_per_atom": 60, "magnetic_order": "none"}, "notes_on_the_results": {"notes": ["The plasma frequency is 4.83 eV along b, 3.11 along a and 3.05 along c, with a root mean square of 3.75. On their own k-mesh, these sums have 0.47 states per eV and atom at the Fermi level.", "The resistivity times λ is 11.7 × 10⁻¹⁶ Ω m² along b, 24.5 along a and 24.8 along c, with a harmonic mean of 18.0."]}, "run_times": {"this_property": ["r²SCAN single point with band energies, 5 runs (16 atoms, 160 k-points): from 24 s (bands at 54 k-points) to 61 s (bands at 320 k-points) on 16 vCPUs (Intel Xeon), summing to 3.5 min.", "BoltzTraP2, band interpolation and Boltzmann transport, 3 runs (16 atoms): from 3 s (8 bands, 54 irreducible k-points) to 4 s (9 bands, 325 irreducible k-points) on 4 vCPUs (Intel Xeon), summing to 10 s.", "Together these used 57 vCPU-minutes."]}}